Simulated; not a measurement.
{"material": "Hf0.5Zr0.5O2 with Al on 6.25% of the cation sites and F on 3.12% of the anion sites, stress-free", "series": ["Hf0.5Zr0.5O2 with n Al on cation sites and n F on anion sites, in a cell of 32 formula units, stress-free: the number n changes", "Fluorite oxides with 2 Al on cation sites and 2 F on anion sites, in a cell of 32 formula units, stress-free: the host changes", "Hf0.5Zr0.5O2 with 2 X on cation sites and 2 F on anion sites, in a cell of 32 formula units, stress-free: the element X changes", "Hf0.5Zr0.5O2 with 2 Al on cation sites and 2 X on anion sites, in a cell of 32 formula units, stress-free: the element X changes"], "method": "Plane-wave PAW DFT in our DFT code, with static nuclei, in a neutral periodic cell of 32 formula units, Hf15Zr15Al2O62F2. Structures were searched with the learned potential PET-MAD, which also proposed the steps, and relaxed on r²SCAN+rVV10's forces at the k-point (¼, ¼, ¼). Values in r²SCAN, PBEsol and LDA are each relaxed again in that functional, on its own lattice, and HSE06's are single points on the r²SCAN+rVV10 structures. Energies, gaps and charges are taken on four k-points that include Γ, after a search for lower electronic states, which also tries spin in the main method, and in the others if the gap is narrow. A gap is between the last filled and the first empty level there, a defect's included. The smooth cutoff is centred at 570 eV, or 510 eV in HSE06. The cell's edges are free and its angles held, but for the monoclinic phase's own. The polar phase's long axis is a, its polar and spacer layers alternate along b, and its polar axis is c. Space groups are those of the pure oxides. Each phase was tested for a plateau by relaxing its atoms further, towards 0.001 eV/Å, and then its cell if they moved, and any fall of over 0.5 meV per formula unit was kept. The cations are in one fixed quasi-random arrangement. Coordinations are Hoppe's effective ones, with their weighted bond lengths. PET-MAD tried each compensating vacancy or guest anion on each site in turn, separately in each stress-free phase. The search for the tetragonal phase leans against forms in which Hf and Zr lose their eighth bond, and of two searches for a sevenfold phase, one that keeps it whole is preferred to one that half collapses. Two cells' levels are lined up by the mean electrostatic potential at their O atoms. There is no vibrational, surface or interface energy.", "known_errors": ["The checks against measurements give mean differences, for r²SCAN+rVV10 unless another method is named. Our marks were set beforehand. A value's is in brackets, and changes between compositions or stresses have to be within 50% of their size, with 80% going the right way.", "The polar phase's lattice constants, against measured ones of HfO2 with Ce, Y or Zr and of ZrO2: 0.6% off on 16 values (mark 1%). This met our marks.", "The HSE06 gap, against a film of Hf0.5Zr0.5O2: 6% too high on 1 value (mark 10%). This met our marks.", "The tetragonal phase's energy over the monoclinic's at 0 K, against the heats of that change in hot HfO2 and ZrO2: 28% too high on 2 values (mark 30%); the change is 98% off. This missed our marks.", "Whether the dopants with which one lab found a high remanent polarisation (Y, La, Sr, Ba, Nd, Sm and Er) favour polar over monoclinic HfO2, at 6.25%, more than those with a low one (Al, Ga, In, Mg, Co and Ni): 42 of 42 pairs go the right way. This met our marks. The order within either group wasn't tested.", "Which way HfO2's phases move with more Y, Sr, Ba, Mg or Ce, against experiment: 5 of 6 go the right way. This met our marks. The wrong one is Mg's.", "Other dopants weren't checked, nor the effects of vacancies or strain.", "VASP's r²SCAN+rVV10 differs by 6% on 23 energies (of 36 meV per formula unit on average).", "In undoped crystals, on 33 energies (of 47 meV per formula unit on average), the differences from the RPA are 6% for r²SCAN+rVV10, 33% for r²SCAN, 13% for PBEsol, 35% for LDA and 50% for HSE06.", "A doped cell's stress-free phases are searched twice, the second time harder. So a lower form may remain.", "Another quasi-random arrangement of the dopants changed 84 energies between phases by 24% on average, and 28 meV per formula unit at most."], "doubts": ["Some of these results are doubtful; see the notes after them."], "energy_over_the_polar_phase_meV_per_formula_unit": {"monoclinic (P2₁/c)": {"r²SCAN+rVV10": -37.7, "r²SCAN": -53.4, "PBEsol": -54.7, "LDA": -43.6, "HSE06": -65.5, "methods_agree_on_the_sign": "yes"}, "antipolar orthorhombic (Pbca)": {"r²SCAN+rVV10": -0.9, "r²SCAN": 6.1, "PBEsol": 1.1, "LDA": -4.2, "HSE06": 10.3, "methods_agree_on_the_sign": "no"}, "tetragonal (P4₂/nmc)": {"r²SCAN+rVV10": 22.9, "r²SCAN": 20.2, "PBEsol": 22.4, "LDA": 13.1, "HSE06": 23.2, "methods_agree_on_the_sign": "yes"}, "non-polar orthorhombic (Pbcn)": {"r²SCAN+rVV10": 56.6, "r²SCAN": 22.6, "PBEsol": 57.1, "HSE06": 2.9, "methods_agree_on_the_sign": "yes among these, but there is no value in LDA"}}, "lowest_of_these": {"r²SCAN+rVV10": "monoclinic", "r²SCAN": "monoclinic", "PBEsol": "monoclinic", "LDA": "monoclinic", "HSE06": "monoclinic"}, "r²SCAN+rVV10_over_the_polar_phase_in_two_other_quasi_random_arrangements_searched_once_meV_per_formula_unit": [{"monoclinic": -31.3, "antipolar": -5.1, "tetragonal": 35.5, "Pbcn": 55.0}, {"monoclinic": -41.5, "antipolar": 0.1, "tetragonal": 19.0, "Pbcn": 55.3}], "changes": {"from": "Hf0.5Zr0.5O2, stress-free", "the monoclinic (P2₁/c) phase's energy over the polar phase's, in meV per formula unit": {"r²SCAN+rVV10": 1.2, "r²SCAN": 2.3, "PBEsol": 1.7, "LDA": 0.6, "HSE06": 0.1, "methods_agree_on_the_sign": "too close to tell"}, "the antipolar orthorhombic (Pbca) phase's energy over the polar phase's, in meV per formula unit": {"r²SCAN+rVV10": 15.9, "r²SCAN": 19.1, "PBEsol": 15.1, "LDA": 11.7, "HSE06": 20.8, "methods_agree_on_the_sign": "yes"}, "the tetragonal (P4₂/nmc) phase's energy over the polar phase's, in meV per formula unit": {"r²SCAN+rVV10": -31.0, "r²SCAN": -36.2, "PBEsol": -28.1, "LDA": -26.1, "HSE06": -31.0, "methods_agree_on_the_sign": "yes"}, "the non-polar orthorhombic (Pbcn) phase's energy over the polar phase's, in meV per formula unit": {"r²SCAN+rVV10": -31.7, "r²SCAN": -23.9, "PBEsol": -28.4, "HSE06": -16.6, "methods_agree_on_the_sign": "yes among these, but there is no value in LDA"}, "the polar phase's gap, in eV": {"r²SCAN+rVV10": 0.03, "r²SCAN": 0.04, "PBEsol": 0.04, "LDA": 0.03, "HSE06": 0.03, "methods_agree_on_the_sign": "too close to tell"}, "the polar phase's last filled and first empty levels, in eV": {"HSE06": [-0.05, -0.01]}}, "phases": {"polar orthorhombic (Pca2₁)": {"search": "PET-MAD relaxed 171 starts, of which 171 kept this phase, and r²SCAN+rVV10 refined 18.", "r²SCAN+rVV10": {"a_b_c_A": [5.261, 5.016, 5.057], "volume_per_cation_site_A3": 33.36, "by_element": {"Al": {"coordination": 5.9, "bond_A": 1.946, "bader_charge_e": 2.6}, "Hf": {"coordination": 6.6, "bond_A": 2.122, "bader_charge_e": 2.73}, "Zr": {"coordination": 6.6, "bond_A": 2.138, "bader_charge_e": 2.69}, "O": {"coordination": 3.3, "bond_A": 2.115, "bader_charge_e": -1.37}, "F": {"coordination": 1.9, "bond_A": 2.086, "bader_charge_e": -0.87}}, "mean_anion_shifts_from_fluorite_A": {"tetragonal_along_a": 0.375, "polar_along_c": 0.252, "antipolar_along_c": 0.279}, "rms_shift_from_the_pure_phase_A": 0.12}, "r²SCAN": {"a_b_c_A": [5.281, 5.027, 5.071]}, "PBEsol": {"a_b_c_A": [5.252, 5.012, 5.051]}, "LDA": {"a_b_c_A": [5.201, 4.975, 5.008]}, "gap_eV": {"r²SCAN+rVV10": 4.61, "r²SCAN": 4.62, "PBEsol": 4.07, "LDA": 4.08, "HSE06": 5.75}, "lowest_sites_found": [{"what": "F", "bonded_sites": ["Al", "Hf", "Zr"], "nearest_dopant_A": 2.0}, {"what": "F", "bonded_sites": ["Al", "Hf", "Zr"], "nearest_dopant_A": 2.0}]}, "monoclinic (P2₁/c)": {"search": "PET-MAD relaxed 171 starts, of which 171 kept this phase, and r²SCAN+rVV10 refined 18.", "r²SCAN+rVV10": {"a_b_c_A": [5.312, 5.106, 5.151], "angles_deg": [90.0, 90.0, 99.0], "volume_per_cation_site_A3": 34.5, "by_element": {"Al": {"coordination": 5.4, "bond_A": 1.932, "bader_charge_e": 2.6}, "Hf": {"coordination": 6.6, "bond_A": 2.122, "bader_charge_e": 2.72}, "Zr": {"coordination": 6.6, "bond_A": 2.131, "bader_charge_e": 2.68}, "O": {"coordination": 3.3, "bond_A": 2.112, "bader_charge_e": -1.36}, "F": {"coordination": 2.9, "bond_A": 2.227, "bader_charge_e": -0.84}}}, "r²SCAN": {"a_b_c_A": [5.334, 5.124, 5.154], "angles_deg": [90.0, 90.0, 99.1]}, "PBEsol": {"a_b_c_A": [5.302, 5.103, 5.15], "angles_deg": [90.0, 90.0, 99.3]}, "LDA": {"a_b_c_A": [5.248, 5.059, 5.117], "angles_deg": [90.0, 90.0, 99.3]}, "gap_eV": {"r²SCAN+rVV10": 4.35, "r²SCAN": 4.39, "PBEsol": 3.78, "LDA": 3.75, "HSE06": 5.46}, "last_filled_and_first_empty_levels'_shifts_from_the_polar_phase_eV": {"HSE06": [0.06, -0.23]}, "lowest_sites_found": [{"what": "F", "bonded_sites": ["Al", "Hf", "Zr"], "nearest_dopant_A": 2.0}, {"what": "F", "bonded_sites": ["Al", "Hf", "Zr"], "nearest_dopant_A": 2.0}]}, "antipolar orthorhombic (Pbca)": {"search": "PET-MAD relaxed 171 starts, of which 171 kept this phase, and r²SCAN+rVV10 refined 18.", "r²SCAN+rVV10": {"a_b_c_A": [5.205, 5.001, 5.058], "volume_per_cation_site_A3": 32.92, "by_element": {"Al": {"coordination": 5.8, "bond_A": 1.955, "bader_charge_e": 2.6}, "Hf": {"coordination": 6.8, "bond_A": 2.129, "bader_charge_e": 2.73}, "Zr": {"coordination": 6.8, "bond_A": 2.145, "bader_charge_e": 2.69}, "O": {"coordination": 3.4, "bond_A": 2.124, "bader_charge_e": -1.37}, "F": {"coordination": 1.7, "bond_A": 1.985, "bader_charge_e": -0.87}}}, "r²SCAN": {"a_b_c_A": [5.215, 5.015, 5.073]}, "PBEsol": {"a_b_c_A": [5.201, 4.996, 5.052]}, "LDA": {"a_b_c_A": [5.16, 4.956, 5.009]}, "gap_eV": {"r²SCAN+rVV10": 4.35, "r²SCAN": 4.34, "PBEsol": 3.83, "LDA": 3.84, "HSE06": 5.5}, "last_filled_and_first_empty_levels'_shifts_from_the_polar_phase_eV": {"HSE06": [0.09, -0.17]}, "lowest_sites_found": [{"what": "F", "bonded_sites": ["Al", "Hf", "Zr"], "nearest_dopant_A": 2.0}, {"what": "F", "bonded_sites": ["Al", "Hf", "Hf"], "nearest_dopant_A": 2.0}]}, "tetragonal (P4₂/nmc)": {"search": "PET-MAD relaxed 171 starts, of which 171 kept this phase, and r²SCAN+rVV10 refined 18.", "r²SCAN+rVV10": {"a_b_c_A": [5.2, 5.056, 5.048], "volume_per_cation_site_A3": 33.18, "by_element": {"Al": {"coordination": 4.6, "bond_A": 1.859, "bader_charge_e": 2.6}, "Hf": {"coordination": 6.5, "bond_A": 2.129, "bader_charge_e": 2.74}, "Zr": {"coordination": 6.5, "bond_A": 2.139, "bader_charge_e": 2.69}, "O": {"coordination": 3.2, "bond_A": 2.111, "bader_charge_e": -1.37}, "F": {"coordination": 1.9, "bond_A": 2.068, "bader_charge_e": -0.84}}, "rms_shift_from_the_pure_phase_A": 0.21, "share_of_Hf_and_Zr_with_eight_bonds_of_those_that_vacancies_allow": 0.8}, "r²SCAN": {"a_b_c_A": [5.229, 5.071, 5.072]}, "PBEsol": {"a_b_c_A": [5.186, 5.05, 5.043]}, "LDA": {"a_b_c_A": [5.12, 5.009, 5.005]}, "gap_eV": {"r²SCAN+rVV10": 4.68, "r²SCAN": 4.6, "PBEsol": 4.16, "LDA": 4.14, "HSE06": 5.84}, "last_filled_and_first_empty_levels'_shifts_from_the_polar_phase_eV": {"HSE06": [-0.06, 0.03]}, "lowest_sites_found": [{"what": "F", "bonded_sites": ["Al", "Hf", "Hf", "Zr"], "nearest_dopant_A": 2.1}, {"what": "F", "bonded_sites": ["Hf", "Hf", "Zr", "Zr"], "nearest_dopant_A": 4.0}]}, "non-polar orthorhombic (Pbcn)": {"search": "PET-MAD relaxed 171 starts, of which 171 kept this phase, and r²SCAN+rVV10 refined 18.", "r²SCAN+rVV10": {"a_b_c_A": [5.634, 4.934, 5.165], "volume_per_cation_site_A3": 35.9, "by_element": {"Al": {"coordination": 5.9, "bond_A": 1.926, "bader_charge_e": 2.61}, "Hf": {"coordination": 5.7, "bond_A": 2.074, "bader_charge_e": 2.73}, "Zr": {"coordination": 5.7, "bond_A": 2.094, "bader_charge_e": 2.7}, "O": {"coordination": 2.9, "bond_A": 2.07, "bader_charge_e": -1.37}, "F": {"coordination": 2.5, "bond_A": 2.162, "bader_charge_e": -0.86}}}, "r²SCAN": {"a_b_c_A": [5.694, 4.922, 5.195]}, "PBEsol": {"a_b_c_A": [5.654, 4.923, 5.167]}, "gap_eV": {"r²SCAN+rVV10": 5.02, "r²SCAN": 4.97, "PBEsol": 4.45, "HSE06": 6.16}, "last_filled_and_first_empty_levels'_shifts_from_the_polar_phase_eV": {"HSE06": [-0.23, 0.18]}, "lowest_sites_found": [{"what": "F", "bonded_sites": ["Al", "Hf", "Hf"], "nearest_dopant_A": 2.0}, {"what": "F", "bonded_sites": ["Al", "Hf", "Zr"], "nearest_dopant_A": 2.0}]}}, "r²SCAN+rVV10_structure_of_the_polar_phase": {"cell_A": [[10.521, 0.0, 0.0], [0.0, 10.032, 0.0], [0.0, 0.0, 10.113]], "fractional_positions": {"Al": "0.0422 0.0115 0.0214; 0.2095 0.5110 0.2731", "Hf": "0.0162 0.0101 0.4980; 0.9815 0.2380 0.7519; 0.0119 0.5032 0.5011; 0.9887 0.7435 0.2513; 0.2641 0.2420 0.5013; 0.2640 0.7359 0.4917; 0.4933 0.2448 0.2558; 0.4823 0.2432 0.7484; 0.5163 0.5105 0.9950; 0.5142 0.5076 0.4960; 0.4839 0.7391 0.2468; 0.7308 0.0116 0.7473; 0.7679 0.2414 0.9957; 0.7676 0.2402 0.4970; 0.7609 0.7446 0.0037", "Zr": "0.9877 0.2393 0.2430; 0.0212 0.5099 0.0059; 0.9860 0.7411 0.7436; 0.2376 0.0081 0.2522; 0.2294 0.0038 0.7545; 0.2607 0.2421 0.9931; 0.2323 0.5091 0.7458; 0.2662 0.7403 0.0018; 0.5124 0.0102 0.0011; 0.5136 0.0077 0.4981; 0.4809 0.7420 0.7444; 0.7399 0.0079 0.2429; 0.7377 0.5064 0.2494; 0.7352 0.5101 0.7497; 0.7638 0.7439 0.4990", "O": "0.1413 0.1416 0.1264; 0.1170 0.1457 0.3772; 0.1331 0.1449 0.6285; 0.1030 0.1393 0.8841; 0.0753 0.4102 0.1852; 0.1822 0.4098 0.4294; 0.0641 0.4091 0.6783; 0.1831 0.4106 0.9254; 0.1487 0.6373 0.1356; 0.1108 0.6376 0.3763; 0.1311 0.6464 0.6236; 0.1127 0.6494 0.8786; 0.0688 0.9087 0.1749; 0.1806 0.9061 0.4257; 0.0631 0.9112 0.6769; 0.1776 0.9137 0.9372; 0.3887 0.1284 0.1262; 0.3669 0.1082 0.3750; 0.3838 0.1069 0.6251; 0.3585 0.1112 0.8742; 0.4315 0.3394 0.4292; 0.3150 0.3410 0.6784; 0.4298 0.3439 0.9287; 0.4022 0.6243 0.1076; 0.3521 0.6019 0.3555; 0.3810 0.6054 0.6138; 0.3640 0.6071 0.8668; 0.3247 0.8511 0.1735; 0.4303 0.8369 0.4272; 0.3116 0.8391 0.6738; 0.4293 0.8491 0.9181; 0.6410 0.1458 0.1242; 0.6180 0.1444 0.3727; 0.6328 0.1478 0.6230; 0.6065 0.1435 0.8745; 0.5642 0.4104 0.1757; 0.6790 0.4059 0.4249; 0.5642 0.4122 0.6777; 0.6844 0.4109 0.9264; 0.6428 0.6422 0.1243; 0.6116 0.6423 0.3730; 0.6330 0.6432 0.6225; 0.6135 0.6488 0.8747; 0.5697 0.9083 0.1755; 0.6831 0.9108 0.4258; 0.5658 0.9098 0.6749; 0.6861 0.9127 0.9289; 0.9001 0.1026 0.1056; 0.8683 0.1055 0.3674; 0.8831 0.1057 0.6173; 0.8489 0.1242 0.8579; 0.8207 0.3393 0.1749; 0.9299 0.3405 0.4240; 0.8170 0.3445 0.6712; 0.9326 0.3502 0.9256; 0.8914 0.6105 0.1256; 0.8632 0.6068 0.3758; 0.8842 0.6068 0.6247; 0.8645 0.6260 0.8764; 0.8201 0.8389 0.1784; 0.9338 0.8415 0.4286; 0.8168 0.8422 0.6822", "F": "0.3109 0.3713 0.1881; 0.9395 0.8720 0.9368"}}, "notes_on_the_results": {"doubts": ["Of the Hf and Zr that could have eight bonds in the tetragonal cell, fewer keep them in r²SCAN (47%) than in r²SCAN+rVV10 (80%). So that cell has distorted there, and part of the difference between the functionals is one of structure.", "In LDA, the Pbcn phase relaxed to a structure nearer to the tetragonal phase. It ended 0.26 Å rms from the pure tetragonal phase, with 0 atoms over 0.7 Å from its sites, and 9% of the way to the antipolar phase."]}, "run_times": ["one phase's search with PET-MAD, and its r²SCAN+rVV10 relaxations in our DFT code, 20 runs (96 atoms): 701 to 5,603 s each on 8 vCPUs (AMD EPYC, AMD EPYC 9755, Intel Xeon).", "tighter r²SCAN+rVV10 relaxations of the phases in our DFT code, 15 runs (96 atoms): 56 to 106 s each on 8 vCPUs (AMD EPYC 9755).", "r²SCAN+rVV10 single points in our DFT code, with a search for lower electronic states and Bader charges (96 atoms): 2,062 s on 8 vCPUs (AMD EPYC 9755).", "the phases, bands and saddle relaxed again in r²SCAN, in our DFT code, with steps from PET-MAD (96 atoms): 2,551 s on 8 vCPUs (AMD EPYC 9755).", "tighter r²SCAN relaxations of the phases in our DFT code (96 atoms): 296 s on 8 vCPUs (AMD EPYC 9755).", "r²SCAN single points in our DFT code, with a search for lower electronic states (96 atoms): 1,072 s on 8 vCPUs (AMD EPYC 9755).", "the phases, bands and saddle relaxed again in PBEsol, in our DFT code, with steps from PET-MAD (96 atoms): 1,280 s on 8 vCPUs (AMD EPYC 9755).", "tighter PBEsol relaxations of the phases in our DFT code (96 atoms): 212 s on 8 vCPUs (AMD EPYC 9755).", "PBEsol single points in our DFT code, with a search for lower electronic states (96 atoms): 268 s on 8 vCPUs (AMD EPYC 9755).", "the phases, bands and saddle relaxed again in LDA, in our DFT code, with steps from PET-MAD (96 atoms): 2,612 s on 8 vCPUs (Intel Xeon 6975P-C).", "tighter LDA relaxations of the phases in our DFT code (96 atoms): 177 s on 8 vCPUs (AMD EPYC 9755).", "LDA single points in our DFT code, with a search for lower electronic states (96 atoms): 151 s on 8 vCPUs (AMD EPYC 9755).", "HSE06 single points in our DFT code, with a search for lower electronic states, 2 runs (96 atoms): 73 to 112 s each on one H100.", "r²SCAN+rVV10 single points in our DFT code, with a search for lower electronic states, 3 runs (96 atoms): 222 to 334 s each on 8 vCPUs (AMD EPYC 9755)."]}